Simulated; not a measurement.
{"formula": "C6H8N2O3S", "space_group": "P2_1/c", "property": "Bader charges", "method": {"name": "r²SCAN+rVV10, with Bader's analysis of the density", "program": "our DFT code", "known_error": "In our tests on over 100 crystals, our DFT code's and VASP's mean charges of an element differed by 0.01 e in the median, and by about 0.3 e at most, in perchlorates, where our DFT code's match a calculation with all the electrons."}, "notes": ["Sites are numbered by element in the order of the structure's list, and are given only where an element's atoms differ by 0.05 e or more.", "A Bader charge is not an oxidation state: in a salt it's usually smaller, and in an alloy it also counts how the atoms share the space.", "Our own script averages the atoms' charges, and gives any maximum of the density on a bond between two like atoms of a non-metal or metalloid to those atoms.", "The remaining notes are on the crystal's structure and ground state.", "In a crystal of molecules, the gap in r²SCAN+rVV10 was typically 35 to 45% narrower than by G₀W₀ in our tests."], "structure": {"cell": {"a": 5.355, "b": 8.466, "c": 16.184, "beta": 93.95}, "sites": [["C", "4e", 0.0477, 0.1824, 0.401], ["C", "4e", 0.0991, 0.675, 0.4564], ["C", "4e", 0.1199, 0.2354, 0.5459], ["C", "4e", 0.1732, 0.7278, 0.6036], ["C", "4e", 0.1928, 0.1636, 0.4743], ["C", "4e", 0.2423, 0.6575, 0.5298], ["H", "4e", 0.0101, 0.0112, 0.3088], ["H", "4e", 0.1604, 0.6209, 0.4005], ["H", "4e", 0.1336, 0.1865, 0.2776], ["H", "4e", 0.2624, 0.7474, 0.7291], ["H", "4e", 0.3021, 0.0572, 0.3373], ["H", "4e", 0.3614, 0.0929, 0.4753], ["H", "4e", 0.4135, 0.5891, 0.5323], ["H", "4e", 0.4223, 0.6096, 0.6793], ["O", "4e", 0.1304, 0.1724, 0.703], ["O", "4e", 0.4231, 0.1323, 0.1598], ["O", "4e", 0.4825, 0.0893, 0.6259], ["N", "4e", 0.1263, 0.1062, 0.3263], ["N", "4e", 0.3258, 0.7125, 0.6747], ["S", "4e", 0.306, 0.216, 0.6391]], "relaxed_in": "r²SCAN+rVV10", "starting_structure": "a measured one from the Crystallography Open Database"}, "values": {"mean_charges_e": {"C": 0.1, "H": 0.34, "O": -1.42, "N": -1.23, "S": 3.37}, "charges_of_unlike_sites_e": {"C1": 0.28, "C2": 0.01, "C3": -0.19, "C4": 0.5, "C5": 0.02, "C6": 0.0, "H1": 0.52, "H2": 0.09, "H3": 0.52, "H4": 0.43, "H5": 0.53, "H6": 0.11, "H7": 0.06, "H8": 0.47}, "mean_basin_volumes_Å3": {"C": 10.1, "H": 4.0, "O": 17.4, "N": 14.6, "S": 5.1}}, "ground_state": {"method": "r²SCAN+rVV10", "program": "our DFT code", "energy_above_hull_meV_per_atom": 170, "magnetic_order": "none"}, "run_times": {"this_property": ["Our DFT code, r²SCAN+rVV10 single point with Bader charges (80 atoms, 60 k-points): 60 s on 16 vCPUs (Intel Xeon)."]}}